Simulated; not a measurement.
{"formula": "BaAg3Ga", "space_group": "Fmm2", "property": "orbital make-up of the electronic states", "method": {"name": "r²SCAN, with Löwdin's projections of the states", "program": "our DFT code", "known_error": "In our tests on 61 crystals, our DFT code and VASP agreed within 0.05 eV on a centre and 1 point on a share nine times in ten, but another choice of orbitals often changes a share by 10 to 60% of itself, and typically moves a centre by 0.1 eV, or by 0.3 for an early metal's d and 0.7 for a metal's p."}, "notes": ["Our DFT code projects the states on free atoms' orbitals, made orthogonal by Löwdin's method, and our own script averages over energy, so counts and shares are approximate.", "A shell's centre is the mean energy of the middle 80% of its filled states, over all its element's atoms, and its marks are the means around their 10% and 90% points. Its count includes its share of the bonds, so a formally empty shell has one too.", "Energies are from the Fermi level, and states are counted down to −12 eV, or −17 for Ba 5p, Ga 4s and Ga 4p. A shell may have gaps between its marks, so its centre is a mean and needn't be a level. Weight in a distant band can pull a mark far out, and the centre too.", "Densities of states are of both spins, and are converged to about 5%, except beside narrow peaks and in dips. Those at the Fermi level are averaged over about 0.1 eV, so beside a steep edge they take in its tail.", "The rest of the states lies in shells that aren't named, such as most elements' outer s, or in no orbital, as between the atoms. Most metals' empty p shells aren't projected on, so their neighbours' counts and shares take in part of that weight.", "The empty d shell of Ba is projected on for the shares, and not for the counts.", "The d shell of Ba is wide enough to take in part of the neighbours' states, so its weight at the Fermi level can be too high.", "These states are calculated without spin–orbit coupling, which would split Ba 5p."], "values": {"filled_shells": {"Ba 5p": {"electrons_per_atom": 6.0, "centre_eV": -13.93, "lower_mark_eV": -14.0, "upper_mark_eV": -13.7}, "Ag 4d": {"electrons_per_atom": 9.8, "centre_eV": -4.97, "lower_mark_eV": -5.7, "upper_mark_eV": -4.1}, "Ga 4s": {"electrons_per_atom": 1.5, "centre_eV": -6.38, "lower_mark_eV": -7.8, "upper_mark_eV": -2.0}, "Ga 4p": {"electrons_per_atom": 2.9, "centre_eV": -2.15, "lower_mark_eV": -5.4, "upper_mark_eV": -0.3}}, "states_at_the_fermi_level_per_eV_per_atom": 0.45, "mean_states_per_eV_per_atom_in_ranges_from_the_fermi_level": {"−1.5 to 0 eV": 0.36, "−0.3 to 0 eV": 0.35, "0 to 0.3 eV": 0.57, "0 to 1.5 eV": 0.47}, "shares_at_the_fermi_level_percent": {"Ga 4p": 38, "Ba 5d": 27, "Ag 4d": 6, "Ga 4s": 3, "the rest": 26}, "states_at_the_fermi_level_per_eV_per_atom_of_its_element": {"Ba 5d": 0.61, "Ag 4d": 0.042, "Ga 4s": 0.063, "Ga 4p": 0.85}}, "structure": {"cell": {"a": 6.878, "b": 6.951, "c": 10.081}, "sites": [["Ba", "4a", 0, 0, 0], ["Ag", "4a", 0, 0, 0.3844], ["Ag", "8b", 0.25, 0.25, 0.2421], ["Ga", "4a", 0, 0, 0.6447]], "relaxed_in": "r²SCAN", "starting_structure": "a calculated one from the Alexandria database"}, "ground_state": {"method": "r²SCAN", "program": "our DFT code", "energy_above_hull_meV_per_atom": 30, "magnetic_order": "none"}, "notes_on_the_results": {"notes": ["Within 1.5 eV of the Fermi level the density of states, per eV and atom and averaged over about 0.1 eV, is highest (0.60) at +0.15 eV. Within 1.5 eV of the Fermi level it is lowest (0.29) at −0.75 eV."]}, "run_times": {"this_property": ["Our DFT code, r²SCAN single point with density of states, 2 runs (5 atoms, 8×8×8 k-mesh, 15×15×15 k-mesh for the density of states): 30 s each on 16 vCPUs (AMD EPYC).", "Of these, the runs added for the analysis of the shells (methods run: r²SCAN) used 8.0 vCPU-minutes.", "Of these, the runs added for the analysis of the Fermi level (methods run: r²SCAN) used 8.0 vCPU-minutes.", "A calculation may also rest on runs that weren't added for it."]}}